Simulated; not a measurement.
{"material": "amorphous Nd₀.₈Ti₀.₂O₁.₆ on Si", "family": "amorphous insulators on silicon, germanium and other cubic channels", "design": {"channel": "Si", "host": "Nd", "guest": "Ti", "share": 0.2, "nitrogen": 0}, "what": "one cell of amorphous Nd₀.₈Ti₀.₂O₁.₆", "formula": "Nd28Ti7O56", "method": "Quenched from the melt with the learned potential PET-MAD, which also gave the vibrations, and relaxed with its cell in r²SCAN (our DFT code). The gap with vibrations is from one snapshot, so its difference from the gap at rest is noisy. A gap is at Γ. It passes over one filled level for every 20 anions, and up to as many empty ones that are spread over fewer than ten atoms. The optical permittivity is from r²SCAN in VASP.", "check_against_measurements": {"summary": "This method failed its check, against internal photoemission from one group on 12 channels and photoemission from seven groups on silicon. Between channels, a change in the insulator's conduction edge over the channel's valence edge was 0.68 eV off (root mean square), where 0.5 was allowed and predicting no change gives 0.70. A change of insulator was 0.69 eV off for electrons, against 0.64, and 0.87 for holes, against 0.92. Without silica, both were about twice as far off as predicting no change. Against internal photoemission, the conduction edges of insulators other than silica lay 0.5 eV too low on silicon, on average, and 0.5 eV too high on germanium. Barriers for holes were 0.7 eV too high on average, and Al₂O₃'s and HfO₂'s on silicon 0.9 to 2.3 eV too high. Nine of the alloy channels weren't compared, SiGe among them. The channel's gap, which the barrier for electrons subtracts, is unchecked, as are the density, the permittivity and the bonds.", "properties": {}}, "known_limit": "Where our DFT code holds a lanthanide's 4f shell in the core, it uses pslibrary's PAW files with an added f projector. That projector was set by agreement with VASP, so a repeat in VASP isn't wholly independent.", "caveats": ["The learned potential treated Nd as La. DFT has Nd with its 4f shell in the core, so the edges leave out any 4f levels.", "By our own rule, a cell is partly crystallised if its cations' strongest Bragg peak is over half a perfect crystal's. Glassy ones have 0.15 to 0.4 of it, and some lie between.", "The hybrid's gaps of these glasses can miss those of real films by about 2 eV either way. Silica's is 9.9 eV against a measured 8.9 (Afanas'ev and Stesmans, 2000)."], "quench_ps": 14.1, "partly_crystallised": false, "density_g_cm3": 6.303, "optical_permittivity_zz": 4.317, "gap_ev": {"r2scan": 3.936, "hse06": 5.01, "dielectric_dependent_pbe0": 5.59, "dielectric_dependent_pbe0_with_vibrations": 5.181}, "cations": {"Nd": {"anions_around": 6.893, "median_bond_angstrom": 2.424}, "Ti": {"anions_around": 4.857, "median_bond_angstrom": 1.866}}, "largest_force_left_ev_angstrom": 0.026, "structure_from_learned_potential": {"lattice_angstrom": [[11.323, 0.0, 0.0], [0.0, 11.323, 0.0], [0.0, 0.0, 11.323]], "sites_fractional": [["O", 0.2281, 0.6465, 0.4555], ["O", 0.4318, 0.8743, 0.5548], ["O", 0.7589, 0.4115, 0.4955], ["Nd", 0.0869, 0.7869, 0.5383], ["O", 0.2954, 0.2281, 0.1938], ["Nd", 0.5845, 0.5541, 0.1922], ["Nd", 0.7513, 0.7308, 0.8729], ["Nd", 0.0919, 0.3179, 0.2106], ["O", 0.6538, 0.2789, 0.962], ["O", 0.9059, 0.7898, 0.6995], ["O", 0.3488, 0.7318, 0.9226], ["O", 0.9929, 0.4661, 0.5955], ["O", 0.6605, 0.8385, 0.6733], ["Nd", 0.4501, 0.2584, 0.0573], ["Nd", 0.9398, 0.9608, 0.0609], ["O", 0.6838, 0.551, 0.0012], ["O", 0.5994, 0.9237, 0.38], ["O", 0.5223, 0.0633, 0.9095], ["O", 0.779, 0.0706, 0.9745], ["Nd", 0.8288, 0.3483, 0.6965], ["Nd", 0.1361, 0.7193, 0.2411], ["O", 0.0494, 0.1432, 0.1104], ["O", 0.7529, 0.6798, 0.4897], ["Ti", 0.2587, 0.5563, 0.5909], ["O", 0.0967, 0.651, 0.9778], ["O", 0.2267, 0.4336, 0.719], ["O", 0.2706, 0.4065, 0.5001], ["Nd", 0.6048, 0.0268, 0.5729], ["O", 0.2294, 0.1651, 0.7055], ["O", 0.5713, 0.1132, 0.1692], ["Nd", 0.7585, 0.1962, 0.1602], ["O", 0.7286, 0.1331, 0.736], ["O", 0.5838, 0.7595, 0.1981], ["O", 0.0392, 0.5243, 0.2317], ["O", 0.1266, 0.1773, 0.3852], ["Nd", 0.6028, 0.5427, 0.562], ["Ti", 0.7896, 0.8027, 0.5891], ["O", 0.9684, 0.7363, 0.3786], ["O", 0.6117, 0.6109, 0.7759], ["O", 0.5045, 0.5732, 0.3857], ["Nd", 0.2913, 0.5509, 0.0188], ["Ti", 0.6669, 0.1354, 0.885], ["O", 0.8183, 0.9432, 0.5201], ["O", 0.4077, 0.4392, 0.155], ["Nd", 0.9048, 0.5665, 0.0698], ["Nd", 0.4547, 0.7685, 0.7422], ["Ti", 0.5197, 0.0409, 0.3045], ["O", 0.6956, 0.1495, 0.4112], ["O", 0.2097, 0.8806, 0.3792], ["Ti", 0.3713, 0.0693, 0.8326], ["Nd", 0.4143, 0.7681, 0.3721], ["Nd", 0.1116, 0.2902, 0.5861], ["O", 0.1307, 0.3942, 0.0064], ["Nd", 0.7637, 0.8042, 0.2853], ["Nd", 0.4626, 0.8548, 0.0556], ["Nd", 0.4066, 0.327, 0.7084], ["O", 0.7875, 0.5876, 0.2422], ["O", 0.4557, 0.1172, 0.6857], ["Nd", 0.9306, 0.0973, 0.4027], ["O", 0.3297, 0.6927, 0.1759], ["Nd", 0.9095, 0.5302, 0.4019], ["Nd", 0.2845, 0.025, 0.5576], ["O", 0.123, 0.8824, 0.1166], ["Ti", 0.6108, 0.4773, 0.8712], ["Nd", 0.0594, 0.5193, 0.8049], ["Nd", 0.1333, 0.2038, 0.9157], ["Nd", 0.9307, 0.0391, 0.7114], ["O", 0.8597, 0.5187, 0.8439], ["O", 0.298, 0.0136, 0.9754], ["O", 0.584, 0.8197, 0.9044], ["Nd", 0.1748, 0.8412, 0.904], ["O", 0.9188, 0.1979, 0.5742], ["Nd", 0.2172, 0.038, 0.2264], ["O", 0.8938, 0.2848, 0.2873], ["O", 0.8538, 0.7655, 0.0659], ["O", 0.0735, 0.986, 0.5789], ["O", 0.002, 0.2801, 0.7851], ["Nd", 0.3884, 0.3507, 0.3491], ["O", 0.6185, 0.3414, 0.2664], ["O", 0.6214, 0.3857, 0.7331], ["O", 0.4589, 0.4499, 0.9062], ["O", 0.4062, 0.9477, 0.2389], ["O", 0.1743, 0.666, 0.6896], ["O", 0.4302, 0.1227, 0.4104], ["O", 0.4093, 0.5823, 0.6332], ["Ti", 0.666, 0.3049, 0.4153], ["O", 0.5342, 0.3358, 0.5024], ["O", 0.8354, 0.0059, 0.2331], ["O", 0.3105, 0.932, 0.7582], ["O", 0.3474, 0.2297, 0.8855], ["O", 0.0369, 0.0026, 0.8784]]}, "structure_after_r2scan": {"lattice_angstrom": [[11.594, -0.11, -0.072], [-0.11, 10.745, 0.018], [-0.072, 0.018, 11.146]], "sites_fractional": [["O", 0.2213, 0.6595, 0.4629], ["O", 0.4285, 0.857, 0.5622], ["O", 0.7471, 0.4154, 0.5102], ["Nd", 0.1039, 0.8015, 0.572], ["O", 0.2906, 0.2506, 0.194], ["Nd", 0.6033, 0.5402, 0.1754], ["Nd", 0.74, 0.7259, 0.835], ["Nd", 0.0914, 0.3274, 0.2108], ["O", 0.6397, 0.3453, 0.0426], ["O", 0.9222, 0.7994, 0.6857], ["O", 0.349, 0.7418, 0.9487], ["O", 0.9965, 0.4727, 0.5892], ["O", 0.6851, 0.7702, 0.632], ["Nd", 0.4471, 0.2546, 0.0568], ["Nd", 0.9313, 0.9847, 0.0553], ["O", 0.6825, 0.5792, 0.9808], ["O", 0.5806, 0.9011, 0.3777], ["O", 0.5249, 0.0793, 0.9203], ["O", 0.7785, 0.1185, 0.985], ["Nd", 0.8423, 0.3789, 0.6988], ["Nd", 0.1164, 0.7303, 0.2745], ["O", 0.0616, 0.1532, 0.1027], ["O", 0.7533, 0.6705, 0.4404], ["Ti", 0.2565, 0.5486, 0.5831], ["O", 0.1004, 0.6585, 0.9779], ["O", 0.2238, 0.4237, 0.7085], ["O", 0.2546, 0.406, 0.4813], ["Nd", 0.6099, 0.9702, 0.5839], ["O", 0.256, 0.1719, 0.6934], ["O", 0.5635, 0.1059, 0.1721], ["Nd", 0.7405, 0.2116, 0.174], ["O", 0.7303, 0.0283, 0.7524], ["O", 0.5748, 0.7565, 0.1699], ["O", 0.0305, 0.5359, 0.2329], ["O", 0.1157, 0.1818, 0.3743], ["Nd", 0.6065, 0.5732, 0.5469], ["Ti", 0.8302, 0.7835, 0.5482], ["O", 0.9655, 0.7383, 0.4379], ["O", 0.6702, 0.5263, 0.7449], ["O", 0.4994, 0.5728, 0.3686], ["Nd", 0.2887, 0.5604, 0.0424], ["Ti", 0.6711, 0.1272, 0.8661], ["O", 0.813, 0.9395, 0.5012], ["O", 0.4232, 0.4486, 0.1464], ["Nd", 0.9105, 0.5963, 0.0533], ["Nd", 0.4094, 0.7487, 0.7479], ["Ti", 0.5104, 0.0394, 0.3114], ["O", 0.6574, 0.1298, 0.4299], ["O", 0.2095, 0.8974, 0.3935], ["Ti", 0.3731, 0.0751, 0.8198], ["Nd", 0.4034, 0.7596, 0.3598], ["Nd", 0.1072, 0.281, 0.5832], ["O", 0.1419, 0.4034, 0.999], ["Nd", 0.7381, 0.8124, 0.2705], ["Nd", 0.4808, 0.885, 0.0349], ["Nd", 0.4052, 0.3378, 0.7066], ["O", 0.7942, 0.6028, 0.2212], ["O", 0.4712, 0.1009, 0.6892], ["Nd", 0.9293, 0.1023, 0.4011], ["O", 0.2865, 0.6732, 0.2089], ["Nd", 0.8945, 0.5176, 0.3902], ["Nd", 0.2981, 0.027, 0.5491], ["O", 0.1005, 0.8906, 0.1347], ["Ti", 0.6286, 0.4453, 0.8929], ["Nd", 0.0807, 0.5196, 0.8158], ["Nd", 0.1428, 0.2054, 0.9152], ["Nd", 0.9322, 0.0422, 0.7107], ["O", 0.8895, 0.5235, 0.8568], ["O", 0.308, 0.019, 0.9883], ["O", 0.5661, 0.8167, 0.856], ["Nd", 0.176, 0.8545, 0.9339], ["O", 0.9005, 0.2058, 0.5731], ["Nd", 0.2197, 0.0475, 0.229], ["O", 0.8932, 0.2967, 0.2915], ["O", 0.8478, 0.7915, 0.0175], ["O", 0.077, 0.0152, 0.5779], ["O", 0.0098, 0.2715, 0.778], ["Nd", 0.3953, 0.37, 0.3455], ["O", 0.6123, 0.3433, 0.2975], ["O", 0.6742, 0.2863, 0.8059], ["O", 0.4739, 0.4459, 0.8843], ["O", 0.3999, 0.9421, 0.2323], ["O", 0.1998, 0.6703, 0.7071], ["O", 0.4077, 0.1298, 0.3982], ["O", 0.4092, 0.5651, 0.626], ["Ti", 0.6456, 0.2957, 0.4486], ["O", 0.5195, 0.3468, 0.5269], ["O", 0.8284, 0.0112, 0.2327], ["O", 0.295, 0.931, 0.7602], ["O", 0.3455, 0.2344, 0.8839], ["O", 0.0412, 0.0069, 0.8793]]}, "run_times": ["r²SCAN and HSE06 on the channel's crystal in our DFT code (8 atoms): 26 s on 16 vCPUs (Intel Xeon).", "melt, quench and vibrations of the glass with PET-MAD, 6 runs (91 atoms): 1,977 to 2,054 s each on 4 vCPUs (AMD EPYC).", "r²SCAN relaxation of the glass in our DFT code, 6 runs (91 atoms): 174 to 1,170 s each on 16 vCPUs (AMD EPYC, Intel Xeon).", "levels of the glass in our DFT code, once with HSE06 and twice with dielectric-dependent PBE0, 6 runs (91 atoms): 289 to 610 s each on 16 vCPUs (AMD EPYC, Intel Xeon).", "melt and quench of the insulator on the channel with PET-MAD, 10 runs (208 atoms): 510 to 1,373 s each on 16 vCPUs (AMD EPYC, Intel Xeon).", "r²SCAN relaxation of the stack in our DFT code, 10 runs (208 atoms): 212 to 313 s each on 16 vCPUs (AMD EPYC, Intel Xeon)."]}